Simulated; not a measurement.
{"formula": "Na2CdSnS4", "space_group": "I-4", "property": "infrared spectrum", "method": {"name": "r²SCAN+rVV10, from the harmonic vibrations at Γ and the Born charges, with the response to a field in r²SCAN", "program": "dft", "known_error": "In our tests of r²SCAN on 200 measured infrared and Raman lines of 41 crystals, half of the frequencies were within 1.6% and nine in ten within 7%, soft ones worst, but no intensity was compared with a measurement."}, "notes": ["By symmetry, the optical modes are 3A, seen in Raman spectra alone; and 6B + 6E, seen in both Raman and infrared spectra.", "Only a few kinds of bond are examined in naming a mode's motion, so it may also stretch others.", "The lines are at their harmonic, transverse frequencies. Stability away from Γ wasn't calculated. Intensities are areas, averaged over directions and for a mole of the formula as it's written. A relative one has the largest as 100, and is null where symmetry forbids the line. Brackets give the direction of the field that is absorbed. Only the main shares of the kinetic energy are given.", "The values leave out spin–orbit coupling.", "The remaining notes are on the crystal's structure and ground state.", "The gap in r²SCAN+rVV10 is typically 20 to 30% too narrow, by our tests."], "structure": {"cell": {"a": 6.538, "c": 9.685}, "sites": [["Na", "2a", 0, 0, 0], ["Na", "2c", 0, 0.5, 0.25], ["Cd", "2b", 0, 0, 0.5], ["Sn", "2d", 0, 0.5, 0.75], ["S", "8g", 0.2122, 0.2657, 0.6243]], "relaxed_in": "r²SCAN+rVV10", "starting_structure": "a calculated one from the Materials Project"}, "values": {"infrared_active_lines": 12, "strongest_line_cm-1": 274, "its_intensity_km_per_mol": 736, "total_intensity_km_per_mol": 2035, "highest_polar_longitudinal_frequency_cm-1": 382, "lines": [{"frequency_cm-1": 74, "symmetry": "E (⊥ c)", "relative_intensity": 0, "raman_active": true, "kinetic_energy": "S 45%, Cd 30%, Na 17%"}, {"frequency_cm-1": 76, "symmetry": "B (∥ c)", "relative_intensity": 0, "raman_active": true, "kinetic_energy": "Cd 52%, Na 32%, S 16%"}, {"frequency_cm-1": 94, "symmetry": "B (∥ c)", "relative_intensity": 2, "raman_active": true, "kinetic_energy": "Na 70%, Sn 21%"}, {"frequency_cm-1": 106, "symmetry": "E (⊥ c)", "relative_intensity": 2, "raman_active": true, "kinetic_energy": "S 37%, Sn 28%, Cd 19%"}, {"frequency_cm-1": 144, "symmetry": "B (∥ c)", "relative_intensity": 7, "raman_active": true, "kinetic_energy": "Na 64%, Sn 16%"}, {"frequency_cm-1": 149, "symmetry": "A", "relative_intensity": null, "raman_active": true, "kinetic_energy": "S 100%"}, {"frequency_cm-1": 163, "symmetry": "E (⊥ c)", "relative_intensity": 25, "raman_active": true, "kinetic_energy": "Na 81%"}, {"frequency_cm-1": 165, "symmetry": "B (∥ c)", "relative_intensity": 37, "raman_active": true, "kinetic_energy": "S 65%, Sn 18%, Na 17%"}, {"frequency_cm-1": 210, "symmetry": "E (⊥ c)", "relative_intensity": 2, "raman_active": true, "kinetic_energy": "Na 56%, S 29%"}, {"frequency_cm-1": 246, "symmetry": "A", "relative_intensity": null, "raman_active": true, "kinetic_energy": "S 100%", "motion": "stretches Cd–S"}, {"frequency_cm-1": 274, "symmetry": "E (⊥ c)", "relative_intensity": 100, "raman_active": true, "kinetic_energy": "S 68%, Na 18%", "motion": "stretches Cd–S"}, {"frequency_cm-1": 274, "symmetry": "B (∥ c)", "relative_intensity": 3, "raman_active": true, "kinetic_energy": "S 92%", "motion": "stretches Cd–S"}, {"frequency_cm-1": 332, "symmetry": "B (∥ c)", "relative_intensity": 37, "raman_active": true, "kinetic_energy": "S 85%, Sn 15%", "motion": "stretches Sn–S"}, {"frequency_cm-1": 347, "symmetry": "A", "relative_intensity": null, "raman_active": true, "kinetic_energy": "S 100%", "motion": "stretches Sn–S"}, {"frequency_cm-1": 356, "symmetry": "E (⊥ c)", "relative_intensity": 59, "raman_active": true, "kinetic_energy": "S 80%, Sn 19%", "motion": "stretches Sn–S"}]}, "ground_state": {"method": "r²SCAN+rVV10", "program": "dft", "energy_above_hull_meV_per_atom": 49, "magnetic_order": "none"}, "notes_on_the_results": {"notes": ["The Born charges, as means over directions and each element's atoms, are 1.13 for Na, 2.13 for Cd, 3.01 for Sn and −1.85 for S. A line's dipole needn't follow from the mean Born charges, since their principal values run from −2.57 to −1.33 for S.", "The remaining notes are on the crystal's structure and ground state.", "The crystal's relaxation began in space group C2 with 8 atoms in the primitive cell, and ended within 0.03 Å of the higher symmetry of space group I-4."]}, "run_times": {"this_property": ["r²SCAN+rVV10 finite-difference Γ-point phonons with their ground state (8 atoms, 4×4×4 k-mesh): 58 s on 16 vCPUs (AMD EPYC).", "r²SCAN DFPT permittivity and Born charges with their ground state (8 atoms, 4×4×4 k-mesh, further k-points of its own for the field's response): 19 s on 16 vCPUs (AMD EPYC).", "Together these used 21 vCPU-minutes."]}}